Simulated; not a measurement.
{"formula": "Bi(TeO3)I", "space_group": "P2_1/c", "property": "Bader charges", "method": {"name": "r²SCAN+rVV10, with Bader's analysis of the density", "program": "our DFT code", "known_error": "In our tests on over 100 crystals, our DFT code's and VASP's mean charges of an element differed by 0.01 e in the median, and by about 0.3 e at most, in perchlorates, where our DFT code's match a calculation with all the electrons."}, "notes": ["A Bader charge is not an oxidation state: in a salt it's usually smaller, and in an alloy it also counts how the atoms share the space.", "Our own script averages the atoms' charges, and gives any maximum of the density on a bond between two like atoms of a non-metal or metalloid to those atoms.", "The values leave out spin–orbit coupling.", "The remaining notes are on the crystal's structure and ground state.", "Without spin–orbit coupling, a wide gap in r²SCAN+rVV10 of an oxide of Bi is typically within about 10% of the measured edge of absorption.", "With spin–orbit coupling a gap in r²SCAN+rVV10 is usually too narrow, so it needn't be nearer the real one than the gap without."], "caution": "The crystal's structure or ground state is in some doubt; see the notes after the results.", "values": {"mean_charges_e": {"Bi": 1.92, "Te": 2.33, "I": -0.54, "O": -1.24}, "mean_basin_volumes_Å3": {"Bi": 18.4, "Te": 20.2, "I": 45.4, "O": 13.6}}, "structure": {"cell": {"a": 9.074, "b": 7.078, "c": 8.014, "beta": 104.23}, "sites": [["Bi", "4e", 0.0951, 0.1265, 0.328], ["Te", "4e", 0.2371, 0.6784, 0.507], ["I", "4e", 0.3705, 0.1636, 0.6474], ["O", "4e", 0.0696, 0.6473, 0.9721], ["O", "4e", 0.1084, 0.0029, 0.8748], ["O", "4e", 0.2093, 0.6202, 0.7273]], "relaxed_in": "r²SCAN+rVV10", "starting_structure": "a calculated one from the Materials Project"}, "ground_state": {"method": "r²SCAN+rVV10", "program": "our DFT code", "energy_above_hull_meV_per_atom": 0, "magnetic_order": "none"}, "notes_on_the_results": {"notes": ["The remaining notes are on the crystal's structure and ground state.", "Learned potentials relaxed some other structures of this formula and put them higher, and DFT didn't calculate them, so one may still be lower.", "The ground state's band edges weren't searched for again with spin–orbit coupling, so its gap with that may be too wide."]}, "run_times": {"this_property": ["Our DFT code, r²SCAN+rVV10 single point with Bader charges (24 atoms, 90 k-points): 25 s on 16 vCPUs (AMD EPYC)."]}}